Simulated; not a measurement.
{"formula": "Rh2AgSn2", "space_group": "P4/mbm", "property": "optical response and colour of a metal", "method": {"name": "r²SCAN", "program": "dft", "known_error": "In our tests on 21 metals, its reflectance near 633 nm missed the measured one by 4 percentage points in the median, but by 19 to 28 in copper, TiN and AuAl₂, and in an earlier test by 38 in VN."}, "notes": ["The spectrum is that of independent particles, without local fields or spin–orbit coupling. The free electrons' damping isn't calculated, but taken as 0.1 eV. The transitions between bands are smeared by 0.1 eV, and their lifetimes, which would smooth peaks and dips, are left out.", "A reflectance is a flat surface's at normal incidence, and the colour is that of its mirror reflection in daylight. They and ε are means over polarisations. The film is free-standing and has that mean ε, and the sunlight is AM1.5G. The sphere is far smaller than the wavelength, and a value for a range is a mean over photon energy.", "r²SCAN puts the filled d bands of Ag too high, so any transitions from them begin too low, in a true metal by some tenths of an eV.", "The lowest plasmon is taken as the first energy at which ε₁ rises through zero with an ε₂ under 2, or under 5 if that zero is sharp. The strongest peak of energy loss can lie far higher. Over 8 eV ε₁ often grazes zero, so the plasmon can be many eV wide, and another zero could have counted. Its energy hasn't been tested against measurement."], "values": {"unscreened_plasma_energy_of_free_electrons_eV": 4.2, "polarisation_of_plasmon_and_onset": "none, as they are those of the mean ε", "lowest_plasmon_eV": 12.1, "interband_onset_eV": null, "reflectance_percent": {"450 nm": 44, "550 nm": 46, "633 nm": 48, "650 nm": 48}, "permittivity_at_633_nm": {"ε1": 2.8, "ε2": 17}, "interband_ε2": {"0.5 eV": 34, "0.75 eV": 22, "1 eV": 20, "1.25 eV": 13, "1.5 eV": 18, "2 eV": 16, "3 eV": 11, "5 eV": 10}, "colour_CIELAB": {"L*": 74, "a*": 0, "b*": 2, "C*": 2}, "sunlight_absorbed_by_an_opaque_piece_percent": 49, "daylight_through_a_10_nm_film_percent": 30, "width_of_hyperbolic_range_eV": 0.0, "absorption_of_a_small_sphere_in_water_um2_per_um3": {"400 to 700 nm": 15, "700 to 1350 nm": 6.7}, "mean_interband_ε2_from_800_to_2500_nm": 20}, "structure": {"cell": {"a": 7.568, "c": 3.081}, "sites": [["Rh", "4g", 0.1402, 0.6402, 0], ["Ag", "2a", 0, 0, 0], ["Sn", "4h", 0.3428, 0.8428, 0.5]], "relaxed_in": "r²SCAN", "starting_structure": "a calculated one from the Alexandria database"}, "ground_state": {"method": "r²SCAN", "program": "dft", "energy_above_hull_meV_per_atom": 67, "magnetic_order": "none"}, "notes_on_the_results": {"notes": ["The mean ε₁ first rises through zero at 1.23 eV, but with an ε₂ of 15 that is too damped to count as a plasmon. The lowest zero that is sharp, or has little loss, is the plasmon at 12.10 eV.", "Up to 8 eV, the mean ε₂ of the transitions between bands has a local peak of 18 at 1.6 eV. It is already over 1 at 0.3 eV, the lowest energy that is looked at, so no onset is given. A clear window, in which it stays under 1 just above the plasmon, is looked for only where the plasmon lies under 5 eV.", "At 633 nm, by axis, ε is 1.6 + 21i across c and 5.2 + 10i along c. Depending on the polarisation, it reflects 53% across c and 37% along c, a contrast of 16 points.", "The absorption of a small sphere of it in water has no strong, clear peak between 0.5 and 5 eV, but rises to 45 μm² per μm³ by 5 eV. The sphere's plasmon needs ε₁ near −3.5 and a small ε₂.", "From 5.06 eV to 6.13 eV, ε₁ is negative for one polarisation and positive for another, and that is the widest of several such stretches. But to count as hyperbolic it has to be larger in size than ε₂ in both, and no such range is 0.05 eV wide. Within that stretch it comes nearest at 5.64 eV, where ε is 1.4 + 8.3i across c and −2.0 + 11i along c."]}, "run_times": {"this_property": ["r²SCAN single point with independent-particle optics (10 atoms, 350 k-points, 175-point k-mesh for the optics, 156 bands, k·p interpolation between the k-points): 1.7 min on 4 vCPUs (AMD EPYC)."]}}